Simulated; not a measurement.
{"formula": "La7Co2Ag2", "space_group": "Cmmm", "property": "magnetic ground state among collinear orders", "method": {"name": "r²SCAN", "program": "dft", "known_error": "On metals of V to Ni other than oxides and halides in our tests, it told rightly whether a magnet has a net moment or is an antiferromagnet in 82 of 96, made strong magnets' net moments 14% too large on average, and gave moments to 13 of 22 that have no magnetic order. Its competing phases and elements may have used any of our builds. Put on one zero, their energies agreed within 0.13 meV per atom in nine of ten, but about one magnetic run in fifty ended in another state."}, "notes": ["r²SCAN puts the magnetic metals Cr, Fe and Co too low in energy beside many of their compounds, so one that has been made can seem unstable, most of all where that element is among its competing phases."], "values": {"magnetic_order": "none", "kind_of_order_is_decided_in_this_method": true, "net_moment_μB_per_formula_unit": 0.0}, "structure": {"cell": {"a": 7.844, "b": 11.739, "c": 7.108}, "sites": [["La", "2a", 0, 0, 0], ["La", "4l", 0, 0.5, 0.2395], ["La", "8m", 0.25, 0.25, 0.2494], ["Co", "4i", 0, 0.2961, 0], ["Ag", "4h", 0.1701, 0, 0.5]], "relaxed_in": "r²SCAN", "starting_structure": "a calculated one from the Alexandria database"}, "ground_state": {"method": "r²SCAN", "program": "dft", "energy_above_hull_meV_per_atom": 94}, "notes_on_the_results": {"notes": ["No lower state came from starting with parallel or opposed spins."]}}